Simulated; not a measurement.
{"formula": "Cu3PSe4", "space_group": "I-42m", "property": "point defect", "of": {"defect": "interstitial Li"}, "method": {"name": "HSE06 supercell at one k-point, with the atoms held where r²SCAN left them after a search in PBEsol, and corrected for its size", "program": "VASP 6.6.1, with our DFT code for the band gap and the permittivities, and pydefect 0.10.1 for the correction"}, "notes": ["Only its likeliest places were calculated, so a lower one may have been missed. Only the nearest neighbours are listed, so longer bonds may be left out.", "The remaining notes are on the crystal's structure and ground state.", "r²SCAN puts Cu's and Ag's filled d levels too high, so such a compound's gap is typically 0.6 to 1.1 eV too narrow, and can close."], "caution": "Some of these results are doubtful; see the notes after them.", "structure": {"cell": {"a": 5.497, "c": 10.826}, "sites": [["Cu", "2a", 0, 0, 0], ["Cu", "4d", 0, 0.5, 0.25], ["P", "2b", 0, 0, 0.5], ["Se", "8i", 0.239, 0.239, 0.3767]], "relaxed_in": "r²SCAN", "starting_structure": "a calculated one from the Open Quantum Materials Database"}, "values": {"host_band_gap_eV": 0.95, "stable_charges": [1, 0], "further_charges_may_be_stable": true, "transition_levels": [{"charges": "+1/0", "above_valence_band_eV": null, "below_conduction_band_eV": null}]}, "ground_state": {"method": "r²SCAN", "program": "our DFT code", "energy_above_hull_meV_per_atom": 0, "magnetic_order": "none"}, "notes_on_the_results": {"notes": ["Charges from +1 to −1 were calculated, in a supercell of 48 atoms whose images lie 10.2 Å apart. There, at one mean-value k-point, away from Γ, VASP relaxed six defect structures with PBEsol, and then, with r²SCAN, the best at each charge that the defect held. A relaxation stops, often at its first step in the second functional, once it is predicted to gain under 4 meV more in the first or 8 meV in the second, and that gain is counted. One that runs out of steps may have up to 50 meV left. The size correction (after Kumagai and Oba) uses a static permittivity of 14.1 to 14.2 by axis, from our DFT code's perturbation theory with r²SCAN. That functional gives this crystal a direct gap of only 0.28 eV, so the permittivity is a rough one, from a coarse k-mesh that avoids the points of high symmetry.", "VASP then ran HSE06 on two of the defect's structures and on the perfect cell, with the atoms held. Those are the states that were stable in r²SCAN or might become so, and the hybrid hasn't tested any other charge. The valence-band top is the perfect cell's highest level, moved by r²SCAN's step from its k-point to the true top, and the gap of 1.0 eV is HSE06's by our DFT code.", "As the Fermi level rises through the gap, the defect's charge goes from +1 to 0. (+1/0) isn't settled: at a charge of 0, not every starting structure settled in the search for a distortion that traps its electron. It isn't known whether the defect can turn negative.", "Counting from the valence-band top, the study from r²SCAN's energies, in the same gap, has (+1/0) not settled.", "At a charge of +1, it has 3 Cu at 2.47 to 2.50 Å, 1 P at 2.60 Å and 6 Se at 2.71 to 2.76 Å.", "These further numbers aren't settled. By HSE06's own states, at +1 and 0, (+1/0) lies 0.23 eV inside the conduction band. The energy of so spread an electron depends on the cell. At its one k-point, the perfect crystal's lowest empty level lies 0.41 eV above the conduction-band bottom, and the electron gains up to 0.13 eV by exchange with itself.", "Another form of this crystal is 4 meV per atom lower, so this one may be unstable to a distortion that this supercell can't hold."], "on_the_method": {"known_error": "This sort of defect wasn't checked systematically, but donors' levels deeper than 0.1 eV were 0.3 eV from measured ones on average, and anion vacancies' 0.5 eV."}}, "run_times": {"this_property": ["Our DFT code, r²SCAN single point (8 atoms, 75 k-points): 7 s on 4 vCPUs (AMD EPYC).", "Our DFT code, HSE06 single point with band energies (8 atoms, 5×5×5 k-mesh, bands at 3 k-points): 78 s on 16 vCPUs (AMD EPYC).", "Our DFT code, HSE06 single point (8 atoms, 5×5×5 k-mesh): 36 s on 16 vCPUs (AMD EPYC).", "Our DFT code, r²SCAN single point with band energies (8 atoms, 147 k-points, bands at 4 k-points): 11 s on 4 vCPUs (AMD EPYC).", "Our DFT code, r²SCAN DFPT permittivity and Born charges with their ground state (8 atoms, 75 k-points): 13 min on 4 vCPUs (AMD EPYC).", "Our DFT code, r²SCAN DFPT Γ-point phonons with their ground state (8 atoms, 75 k-points): 15 min on 16 vCPUs (AMD EPYC).", "pydefect, finite-size charge corrections, 7 runs: 2 s each on 4 vCPUs, summing to 14 s.", "Its runs, timed or not, include those on the perfect crystal, and the semilocal search for the defect's structures."]}}